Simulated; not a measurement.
{"formula": "FeRhF6", "space_group": "P-31c", "property": "orbital make-up of the electronic states", "method": {"name": "r²SCAN+U (U = 2.5 eV on Fe), with Löwdin's projections of the states", "program": "our DFT code", "known_error": "In our tests on eleven compounds of Cr to Ni, VASP's U, which acts on other orbitals than our DFT code's, gave the d states 1 to 9 points more of the valence edge, in one made the lowest empty state another band's, and moved the d states' centre up by up to 0.4 eV and the anion's p down by up to 0.6 in the five where those were compared, while another choice of orbitals often changes a share by 10 to 60% of itself."}, "notes": ["Our DFT code projects the states on free atoms' orbitals, made orthogonal by Löwdin's method, and our own script averages over energy, so counts and shares are approximate.", "A shell's centre is the mean energy of the middle 80% of its filled states, over all its element's atoms, and its marks are the means around their 10% and 90% points. Its count includes its share of the bonds, so a formally empty shell has one too.", "What a shell has below the lowest energy that is counted, as in the 2s bands of N, O and F, is left out, so its count can be short.", "Energies are from the valence-band top, and states are counted down to −12 eV. A shell may have gaps between its marks, so its centre is a mean and needn't be a level. Weight in a distant band can pull a mark far out, and the centre too.", "The U lowers the filled states of the shell that it acts on and raises the empty ones, so these figures depend on its size.", "The shares of the highest filled and the lowest empty state are means over any states that are degenerate with them. Those within 0.3 eV can differ, since a flatter band nearby can outweigh that state.", "The rest of the states lies in shells that aren't named, such as most elements' outer s, or in no orbital, as between the atoms. Most metals' empty p shells aren't projected on, so their neighbours' counts and shares take in part of that weight.", "The remaining notes are on the crystal's structure and ground state.", "In our tests on five chlorides and bromides, the gap in r²SCAN with a U was up to 1.5 eV too narrow. We have tested no fluoride, whose gap may be several eV too narrow.", "r²SCAN+U can choose the wrong magnetic order, or give one to a crystal that really has none."], "structure": {"cell": {"a": 4.902, "c": 9.137}, "sites": [["Fe", "2c", "1/3", "2/3", 0.25], ["Rh", "2b", 0, 0, 0], ["F", "12i", 0.0196, 0.3378, 0.1257]], "relaxed_in": "r²SCAN+U (U = 2.5 eV on Fe)", "starting_structure": "a calculated one from the Alexandria database"}, "values": {"filled_shells": {"Fe 3d": {"electrons_per_atom": 5.5, "centre_eV": -6.83, "lower_mark_eV": -8.4, "upper_mark_eV": -3.1}, "Rh 4d": {"electrons_per_atom": 7.0, "centre_eV": -1.84, "lower_mark_eV": -6.2, "upper_mark_eV": -0.1}, "F 2p": {"electrons_per_atom": 5.6, "centre_eV": -4.35, "lower_mark_eV": -6.6, "upper_mark_eV": -2.6}}, "shares_within_0.3_eV_of_the_valence_band_top_percent": {"Rh 4d": 72, "F 2p": 26, "Fe 3d": 1, "the rest": 1}, "shares_within_0.3_eV_of_the_conduction_band_bottom_percent": {"Fe 3d": 71, "Rh 4d": 18, "F 2p": 8, "the rest": 2}, "shares_of_the_highest_filled_state_percent": {"Rh 4d": 69, "F 2p": 31}, "shares_of_the_lowest_empty_state_percent": {"Fe 3d": 62, "Rh 4d": 27, "F 2p": 7, "the rest": 3}, "other_spins_edge_below_the_valence_band_top_eV": 0.08, "other_spins_edge_above_the_conduction_band_bottom_eV": 0.75, "top_and_bottom_have_opposite_spins": false}, "ground_state": {"method": "r²SCAN+U", "program": "our DFT code", "energy_above_hull_meV_per_atom": 27, "magnetic_order": "ferromagnetic"}, "notes_on_the_results": {"notes": ["The remaining notes are on the crystal's structure and ground state.", "Another structure of this formula, one built by analogy with a form of NiRhF₆, in space group R-3, lies 5 meV per atom below the crystal."]}, "run_times": {"this_property": ["Our DFT code, r²SCAN+U single point with density of states (16 atoms, 108 k-points, 1,014-point k-mesh for the density of states, spin-polarised): 25 s on 16 vCPUs (AMD EPYC)."]}}